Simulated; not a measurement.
{"formula": "RbCr(CO3)2", "space_group": "R-3", "property": "electric field gradients and quadrupole couplings", "method": {"name": "r²SCAN+U (U = 1 eV on Cr)", "program": "dft", "known_error": "In our tests on 74 crystals, none a known magnet or with a U, 83 quadrupole couplings lay typically 10% from the measured ones, but small ones can be far off, and in four salts with nearly degenerate d orbitals Fe's Mössbauer splittings were mostly 1.6 to 3 times too large."}, "notes": ["The gradients are for atoms at rest. Vzz is the tensor's principal value of largest size. A coupling is the size of eQVzz/h, for the isotope's tabulated quadrupole moment Q (Stone, IAEA, INDC(NDS)-0833, 2021).", "The gradients are those of the magnetic state, whose order, uneven filling of the orbitals or slight distortion can give a site a gradient or an asymmetry that the structure's symmetry forbids. Where it makes a site's atoms differ, the largest is given. An NQR line leaves out the hyperfine field of that order, which would split it.", "The remaining notes are on the crystal's structure and ground state.", "In our tests on oxides, the gap in r²SCAN with a U missed measured ones by 0.5 eV on average, and was about as often too wide as too narrow.", "r²SCAN+U can choose the wrong magnetic order, or give one to a crystal that really has none."], "caution": "Some of these results are doubtful; see the notes after them.", "structure": {"cell": {"a": 4.795, "c": 19.295}, "sites": [["Rb", "3a", 0, 0, 0], ["Cr", "3b", 0, 0, 0.5], ["C", "6c", 0, 0, 0.2233], ["O", "18f", 0.0441, 0.4276, 0.8922]], "relaxed_in": "r²SCAN+U (U = 1 eV on Cr)", "starting_structure": "a calculated one from the Alexandria database"}, "values": {"sites": {"Rb": {"Vzz_1e21_V_per_m2": -9.27, "asymmetry": 0.0, "Vzz_axis": "along c", "isotope": "87Rb", "quadrupole_coupling_size_MHz": 29.9, "highest_NQR_line_MHz": 15.0}, "Cr": {"Vzz_1e21_V_per_m2": 0.44, "asymmetry": 0.0, "isotope": "53Cr", "quadrupole_coupling_size_MHz": 1.58, "highest_NQR_line_MHz": 0.791}, "C": {"Vzz_1e21_V_per_m2": 3.0, "asymmetry": 0.0}, "O": {"Vzz_1e21_V_per_m2": 12.7, "asymmetry": 0.96, "isotope": "17O", "quadrupole_coupling_size_MHz": 7.86, "highest_NQR_line_MHz": 2.1}}}, "ground_state": {"method": "r²SCAN+U", "program": "dft", "energy_above_hull_meV_per_atom": 0, "magnetic_order": "ferromagnetic", "kind_of_order_is_decided_in_this_method": false}, "notes_on_the_results": {"notes": ["Where the asymmetry is near 1, Vzz's sign and axis say little.", "The remaining notes are on the crystal's structure and ground state.", "The magnetic order is undecided, since the lowest states are too close to rank with confidence."]}, "run_times": {"this_property": ["r²SCAN+U single point with electric field gradients (10 atoms, 338 k-points, spin-polarised): 7 s on 16 vCPUs (AMD EPYC)."]}}